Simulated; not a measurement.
{"material": "amorphous SiO₂/largely crystalline HfO₂ with an oxide layer of 50% Ho and 50% Tl", "family": "dipole layers between amorphous silica and largely crystalline hafnia", "design": {"dopant": "Ho", "codopant": "Tl", "share": 50}, "added_cations_1e14_per_cm2": {"Ho": 3.63, "Tl": 3.63}, "method": "Learned potentials made this structure. NEP89 quenched the two films, and PET-MAD relaxed them, and then, with every mass set to 25 u, melted the middle of the stack at 5000 K, held it at 3200 K for 4.5 ps, cooled it to 1400 K in 9 ps and then to 100 K, and relaxed it. r²SCAN in our DFT code at 500 eV (PAW, Γ point, dipole correction) then relaxed it for up to 12 steps, towards 0.12 eV/Å. Atoms tagged 0 stayed where the potentials put them, and those tagged 2 moved as one body. The undoped stacks' and crystalline oxides' values were calculated beforehand in our DFT code, with the same PAW files. A threshold shift is the vacuum step of a blank, which is the same stack with a layer of HfO₂, less this stack's. The learned potential is poor for open 4f shells, so it melted Y in place of Ho, and only the DFT relaxation tells the two apart. There Ho is trivalent, with its 4f electrons held in the core, so their levels are left out of the gap.", "check_against_measurements": "This method missed its check: for six elements, differences between mean shifts were 0.32 V off, where 0.25 was allowed and predicting no change gives 0.44. That supports a large change's direction, and not its size. The other quantities are unchecked. No measured shift was compared for Ho. No measured shift was compared for Tl.", "limits": "There is no silicon channel, gate metal or fixed charge, and the layer was put at the interface by hand. The potentials have no explicit long-range electrostatics. PET-MAD's energies favour large dipoles more than r²SCAN's do, so it probably exaggerates differences between layers. The slab's free faces can set its gap. The melt's height is fixed by an assumed volume for each oxide, which the added thickness mostly repeats.", "note": "This is one small glass. Its step scatters from glass to glass by 0.6 to 1.2 V, depending on the layer, so only the mean of many is a prediction. A state's shares are as our DFT code divides it among the atoms, and another division would give other shares.", "caution": "Some of these results are doubtful; see the notes after them.", "zero_of_the_shifts": "The blank only adds HfO₂ to HfO₂, which should shift nothing, yet its vacuum step lies 0.26 ± 0.05 V from that of the stack with no layer, for an unknown cause. So the zero of these shifts is unsure by about that much, and those from the blank were mostly more negative than the measured ones.", "threshold_shift_of_all_cells_V": {"mean": -0.807, "standard_error": 0.076, "cells": 126, "mean_from_the_stack_with_no_layer": -0.536}, "r2SCAN": {"vacuum_step_hafnia_less_silica_eV": 1.358, "slab_gap_eV": 2.265, "highest_filled_state_shares": {"Si": 0.0, "O": 0.94, "Hf": 0.04, "Ho": 0.0, "Tl": 0.01}, "lowest_empty_state_shares": {"Si": 0.03, "O": 0.35, "Hf": 0.0, "Ho": 0.0, "Tl": 0.62}, "threshold_shift_V": -3.333, "largest_force_left_eV_per_angstrom": 0.094, "dopants": {"Ho": {"effective_coordination_number": 4.54, "oxygen_bond_angstrom": 2.204, "share_of_its_oxygens_on_Si": 0.36, "share_of_its_oxygens_on_Hf": 0.64}, "Tl": {"effective_coordination_number": 3.99, "oxygen_bond_angstrom": 2.72, "share_of_its_oxygens_on_Si": 0.63, "share_of_its_oxygens_on_Hf": 0.47}}, "Si_O_Si_bridges": 45, "oxygens_on_one_Si": 6, "O_O_bonds": 0}, "structure_from_the_learned_potentials": {"cell_angstrom": [10.5, 10.5, 29.0], "elements": "Si Si O O O Si O Si Si O O Si O O Si O O O O O O Si O O Si Si Si Si O O O Si O O O O Si O Si O O O O O Si O O O Si O O Si O Si O O Si O O O Si O Si O O O O O Si O Si O O O O Hf O Hf O Hf O O Hf O Hf Hf O O Hf O O O Hf O Hf O Hf O O O Hf O Hf O Hf Hf O Hf O O O O O O O O O O O O Hf O O O O Hf Hf O O Hf O O O Hf Hf Hf O Hf O O Hf O O O Ho Ho O Ho O O O O O Tl O O Tl Tl Ho Tl", "tags": "0110110001000111101101101011110110011101111111001001001110100000110001002121111122221222211212122111112211122121112121212212121212222122211122111111111111111111", "positions_angstrom": [[5.265, 9.789, 6.182], [7.626, 5.723, 9.207], [7.922, 7.601, 12.073], [4.364, 3.748, 6.587], [8.745, 5.305, 10.34], [1.317, 6.432, 12.278], [2.082, 4.79, 7.238], [4.171, 7.804, 8.195], [0.012, 1.104, 6.909], [3.79, 9.622, 11.845], [4.382, 6.175, 7.915], [0.307, 8.926, 5.917], [2.952, 1.602, 7.392], [9.776, 1.3, 13.181], [9.301, 8.169, 11.401], [8.288, 3.397, 13.139], [6.668, 5.205, 12.146], [5.263, 8.869, 7.56], [10.024, 3.159, 11.221], [9.388, 9.745, 11.797], [6.665, 4.502, 8.708], [3.918, 8.069, 11.357], [1.796, 2.931, 9.127], [0.81, 10.486, 6.021], [10.433, 10.355, 12.913], [8.231, 9.89, 6.154], [10.432, 8.462, 15.606], [6.614, 6.736, 11.629], [3.712, 4.128, 13.426], [1.402, 0.101, 12.248], [0.596, 0.721, 8.407], [7.009, 3.621, 12.174], [0.32, 3.584, 13.853], [3.448, 6.298, 5.546], [4.139, 8.991, 5.256], [9.202, 3.839, 16.313], [2.832, 0.409, 11.558], [7.074, 2.92, 10.671], [2.056, 1.378, 8.725], [0.092, 7.504, 12.018], [9.228, 8.222, 9.767], [10.468, 9.432, 14.219], [6.626, 6.732, 10.003], [5.838, 2.801, 12.932], [10.209, 4.543, 10.361], [3.516, 1.742, 12.146], [1.498, 8.148, 5.126], [10.365, 4.466, 8.714], [9.868, 2.887, 12.846], [6.758, 9.815, 5.496], [2.825, 8.132, 7.337], [5.849, 3.426, 9.661], [8.307, 6.558, 8.007], [2.994, 7.885, 5.729], [4.106, 8.11, 9.752], [2.728, 0.557, 9.933], [4.304, 3.163, 12.345], [8.932, 0.849, 6.546], [5.269, 7.503, 12.081], [9.318, 9.075, 5.228], [3.603, 5.219, 6.807], [0.397, 2.699, 6.798], [4.455, 2.186, 7.194], [5.073, 0.924, 6.356], [4.662, 3.728, 10.762], [0.903, 5.324, 11.107], [5.297, 2.321, 8.592], [10.45, 8.149, 7.336], [1.056, 3.74, 7.907], [4.001, 4.829, 18.089], [9.045, 8.014, 8.165], [8.076, 9.159, 7.587], [2.122, 5.764, 23.814], [3.827, 10.008, 18.124], [9.118, 5.764, 23.81], [9.148, 8.744, 18.629], [3.808, 7.522, 18.072], [3.88, 6.106, 19.669], [1.498, 6.072, 13.792], [7.386, 0.89, 19.745], [9.111, 2.954, 23.87], [2.116, 0.513, 23.82], [0.369, 1.805, 23.448], [0.372, 0.552, 21.864], [9.154, 3.491, 18.397], [9.124, 9.643, 22.35], [9.122, 0.515, 23.822], [0.368, 3.278, 22.062], [3.87, 7.054, 23.446], [2.169, 4.688, 20.139], [5.622, 7.2, 19.848], [5.619, 8.203, 23.873], [7.36, 6.044, 19.728], [5.615, 0.513, 23.806], [2.042, 8.665, 18.44], [7.377, 0.546, 21.864], [2.12, 4.391, 22.343], [9.133, 1.987, 19.891], [0.431, 2.301, 18.112], [7.408, 2.261, 18.051], [5.596, 3.37, 18.463], [5.559, 9.904, 20.164], [9.115, 4.389, 22.344], [7.356, 5.8, 21.864], [0.337, 6.117, 19.751], [3.83, 0.81, 19.718], [0.366, 4.849, 18.182], [5.612, 4.393, 22.347], [2.122, 2.956, 23.871], [9.103, 4.668, 20.146], [2.12, 8.206, 23.872], [9.129, 9.029, 16.461], [2.156, 9.898, 20.168], [5.64, 1.928, 19.931], [7.374, 8.524, 22.061], [5.402, 3.157, 16.349], [5.615, 5.761, 23.825], [9.099, 9.968, 20.247], [3.858, 0.544, 21.859], [2.189, 3.902, 16.342], [5.62, 9.635, 22.343], [5.612, 2.954, 23.871], [2.122, 7.203, 19.916], [3.871, 8.52, 22.053], [7.475, 7.455, 18.146], [3.864, 1.804, 23.44], [2.144, 3.492, 18.46], [3.867, 3.268, 22.046], [5.614, 4.657, 20.177], [7.369, 7.053, 23.448], [0.372, 8.524, 22.051], [0.374, 5.801, 21.859], [7.362, 3.274, 22.052], [0.391, 0.908, 19.762], [0.372, 7.057, 23.442], [2.121, 9.642, 22.345], [3.874, 5.797, 21.862], [5.533, 8.706, 18.414], [7.351, 10.013, 18.287], [2.095, 1.971, 20.005], [7.365, 1.807, 23.442], [9.125, 8.204, 23.874], [5.948, 8.648, 16.318], [6.38, 5.48, 15.237], [4.127, 4.645, 15.593], [7.527, 7.149, 16.028], [9.07, 7.211, 20.064], [7.291, 3.556, 15.488], [0.274, 7.534, 18.278], [2.655, 7.183, 11.705], [3.8, 2.284, 18.27], [9.804, 6.963, 15.327], [0.365, 10.049, 18.319], [1.303, 1.403, 15.917], [7.326, 4.761, 18.147], [1.424, 8.592, 16.244], [7.283, 0.252, 16.001], [7.202, 0.042, 10.113], [0.455, 5.001, 15.516], [3.756, 9.146, 15.206]]}, "structure_after_r2SCAN": {"cell_angstrom": [10.5, 10.5, 29.0], "elements": "Si Si O O O Si O Si Si O O Si O O Si O O O O O O Si O O Si Si Si Si O O O Si O O O O Si O Si O O O O O Si O O O Si O O Si O Si O O Si O O O Si O Si O O O O O Si O Si O O O O Hf O Hf O Hf O O Hf O Hf Hf O O Hf O O O Hf O Hf O Hf O O O Hf O Hf O Hf Hf O Hf O O O O O O O O O O O O Hf O O O O Hf Hf O O Hf O O O Hf Hf Hf O Hf O O Hf O O O Ho Ho O Ho O O O O O Tl O O Tl Tl Ho Tl", "tags": "0110110001000111101101101011110110011101111111001001001110100000110001002121111122221222211212122111112211122121112121212212121212222122211122111111111111111111", "positions_angstrom": [[5.265, 9.789, 6.182], [7.577, 5.766, 9.196], [7.809, 7.755, 11.99], [4.364, 3.748, 6.587], [8.7, 5.394, 10.319], [1.25, 6.537, 12.266], [2.082, 4.79, 7.238], [4.171, 7.804, 8.195], [0.012, 1.104, 6.909], [3.71, 9.715, 11.829], [4.382, 6.175, 7.915], [0.307, 8.926, 5.917], [2.952, 1.602, 7.392], [9.619, 1.469, 12.996], [9.244, 8.254, 11.358], [8.123, 3.538, 13.077], [6.575, 5.31, 12.014], [5.263, 8.869, 7.56], [9.912, 3.252, 11.137], [9.298, 9.872, 11.58], [6.665, 4.502, 8.708], [3.825, 8.168, 11.33], [1.798, 2.929, 9.12], [0.81, 10.486, 6.021], [10.312, 10.562, 12.684], [8.231, 9.89, 6.154], [10.163, 8.746, 15.335], [6.524, 6.848, 11.554], [3.426, 4.394, 13.087], [1.278, 0.292, 12.021], [0.596, 0.721, 8.407], [6.859, 3.723, 12.129], [0.135, 3.86, 13.697], [3.448, 6.298, 5.546], [4.139, 8.991, 5.256], [8.885, 4.122, 15.926], [2.778, 0.506, 11.498], [6.963, 2.925, 10.684], [2.056, 1.378, 8.725], [-0.026, 7.558, 12.044], [9.26, 8.187, 9.74], [10.323, 9.611, 13.926], [6.559, 6.812, 9.922], [5.626, 3.022, 12.893], [10.16, 4.638, 10.338], [3.438, 1.862, 12.036], [1.498, 8.148, 5.126], [10.365, 4.466, 8.714], [9.694, 3.067, 12.76], [6.758, 9.815, 5.496], [2.825, 8.132, 7.337], [5.808, 3.455, 9.627], [8.307, 6.558, 8.007], [2.994, 7.885, 5.729], [4.052, 8.176, 9.727], [2.795, 0.554, 9.866], [4.136, 3.336, 12.199], [8.932, 0.849, 6.546], [5.186, 7.609, 12.018], [9.318, 9.075, 5.228], [3.603, 5.219, 6.807], [0.397, 2.699, 6.798], [4.455, 2.186, 7.194], [5.073, 0.924, 6.356], [4.572, 3.827, 10.62], [0.841, 5.424, 11.092], [5.297, 2.321, 8.592], [10.45, 8.149, 7.336], [1.056, 3.74, 7.907], [3.563, 5.3, 17.68], [9.045, 8.014, 8.165], [8.076, 9.159, 7.587], [1.729, 6.264, 23.353], [3.447, 10.478, 17.647], [8.724, 6.264, 23.35], [8.758, 9.209, 18.202], [3.456, 7.992, 17.658], [3.496, 6.601, 19.242], [1.517, 6.25, 13.791], [6.98, 1.361, 19.3], [8.718, 3.455, 23.409], [1.723, 1.014, 23.359], [-0.024, 2.306, 22.987], [-0.021, 1.052, 21.404], [8.773, 3.909, 17.986], [8.731, 10.143, 21.89], [8.729, 1.015, 23.361], [-0.025, 3.778, 21.601], [3.476, 7.554, 22.985], [1.762, 5.184, 19.707], [5.261, 7.682, 19.41], [5.226, 8.704, 23.412], [6.969, 6.5, 19.248], [5.222, 1.014, 23.346], [1.669, 9.108, 18.013], [6.984, 1.047, 21.403], [1.727, 4.892, 21.882], [8.725, 2.447, 19.447], [0.051, 2.753, 17.72], [6.981, 2.733, 17.59], [5.155, 3.839, 18.039], [5.18, 10.388, 19.683], [8.722, 4.889, 21.884], [6.962, 6.3, 21.403], [-0.061, 6.584, 19.306], [3.443, 1.271, 19.278], [-0.006, 5.302, 17.718], [5.219, 4.894, 21.886], [1.729, 3.456, 23.41], [8.7, 5.152, 19.664], [1.726, 8.706, 23.411], [8.813, 9.419, 16.028], [1.771, 10.389, 19.707], [5.242, 2.41, 19.501], [6.981, 9.024, 21.6], [4.924, 3.709, 15.938], [5.222, 6.262, 23.364], [8.715, 10.454, 19.79], [3.464, 1.045, 21.398], [1.848, 4.252, 15.992], [5.227, 10.136, 21.882], [5.219, 3.454, 23.41], [1.724, 7.678, 19.477], [3.478, 9.021, 21.593], [7.07, 7.914, 17.674], [3.471, 2.305, 22.979], [1.772, 3.937, 18.09], [3.474, 3.768, 21.585], [5.246, 5.149, 19.697], [6.976, 7.554, 22.987], [-0.021, 9.024, 21.59], [-0.019, 6.302, 21.398], [6.969, 3.774, 21.591], [0.006, 1.354, 19.318], [-0.021, 7.558, 22.981], [1.728, 10.142, 21.884], [3.481, 6.298, 21.402], [5.176, 9.167, 17.977], [6.995, 10.482, 17.828], [1.716, 2.443, 19.587], [6.972, 2.308, 22.981], [8.732, 8.704, 23.413], [5.582, 9.193, 15.861], [5.977, 6.067, 14.849], [3.624, 5.184, 15.183], [7.134, 7.72, 15.572], [8.654, 7.686, 19.611], [6.858, 4.201, 15.337], [-0.132, 7.982, 17.844], [2.538, 7.312, 11.622], [3.412, 2.724, 17.835], [9.493, 7.278, 15.018], [-0.019, 10.498, 17.864], [0.938, 1.874, 15.553], [6.941, 5.22, 17.588], [1.172, 8.89, 15.923], [7.058, 0.803, 15.586], [6.847, 0.095, 10.644], [0.081, 5.346, 15.362], [3.46, 10.142, 15.092]]}, "notes_on_the_results": {"known_limit": "Where our DFT code holds a lanthanide's 4f shell in the core, it uses pslibrary's PAW files with an added f projector. That projector was set by agreement with VASP, so a repeat in VASP isn't wholly independent. "}, "run_times": ["melt and quench of 2 cells with the learned potential PET-MAD, 64 runs (160 atoms): 2,707 to 10,926 s each on 4 vCPUs (AMD EPYC, Intel Xeon).", "r²SCAN relaxation in our DFT code, 126 runs (160 atoms): 123 to 1,698 s each on 16 vCPUs (AMD EPYC, Intel Xeon).", "HSE06 single point in our DFT code, 4 runs (160 atoms): 469 to 783 s each on 16 vCPUs (AMD EPYC, Intel Xeon)."]}